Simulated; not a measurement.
{"formula": "MgCd4Te5", "space_group": "I-4m2", "property": "infrared spectrum", "method": {"name": "r²SCAN+rVV10, from the harmonic vibrations at Γ and the Born charges, with the response to a field in r²SCAN", "program": "dft", "known_error": "In our tests of r²SCAN on 200 measured infrared and Raman lines of 41 crystals, half of the frequencies were within 1.6% and nine in ten within 7%, soft ones worst, but no intensity was compared with a measurement."}, "notes": ["By symmetry, the optical modes are 4A1, seen in Raman spectra alone; and 5B2 + 9E, seen in both Raman and infrared spectra.", "Only a few kinds of bond are examined in naming a mode's motion, so it may also stretch others.", "The lines are at their harmonic, transverse frequencies. Stability away from Γ wasn't calculated. Intensities are areas, averaged over directions and for a mole of the formula as it's written. A relative one has the largest as 100, and is null where symmetry forbids the line. Brackets give the direction of the field that is absorbed. Only the main shares of the kinetic energy are given.", "The values leave out spin–orbit coupling.", "The remaining notes are on the crystal's structure and ground state.", "The gap in r²SCAN+rVV10 is typically 20 to 30% too narrow, by our tests.", "With spin–orbit coupling a gap in r²SCAN+rVV10 is usually too narrow, so it needn't be nearer the real one than the gap without."], "caution": "Some of these results are doubtful; see the notes after them.", "values": {"infrared_active_lines": 14, "strongest_line_cm-1": 242, "its_intensity_km_per_mol": 351, "total_intensity_km_per_mol": 1506, "highest_polar_longitudinal_frequency_cm-1": 281, "lines": [{"frequency_cm-1": 29, "symmetry": "E (⊥ c)", "relative_intensity": 0, "raman_active": true, "kinetic_energy": "Cd 53%, Te 47%"}, {"frequency_cm-1": 31, "symmetry": "E (⊥ c)", "relative_intensity": 0, "raman_active": true, "kinetic_energy": "Cd 51%, Te 48%"}, {"frequency_cm-1": 33, "symmetry": "E (⊥ c)", "relative_intensity": 0, "raman_active": true, "kinetic_energy": "Cd 60%, Te 40%"}, {"frequency_cm-1": 44, "symmetry": "E (⊥ c)", "relative_intensity": 0, "raman_active": true, "kinetic_energy": "Te 72%, Cd 15%"}, {"frequency_cm-1": 59, "symmetry": "A1", "relative_intensity": null, "raman_active": true, "kinetic_energy": "Te 53%, Cd 47%"}, {"frequency_cm-1": 65, "symmetry": "B2 (∥ c)", "relative_intensity": 0, "raman_active": true, "kinetic_energy": "Te 62%, Cd 34%"}, {"frequency_cm-1": 109, "symmetry": "A1", "relative_intensity": null, "raman_active": true, "kinetic_energy": "Te 55%, Cd 45%"}, {"frequency_cm-1": 118, "symmetry": "B2 (∥ c)", "relative_intensity": 5, "raman_active": true, "kinetic_energy": "Te 77%, Cd 21%"}, {"frequency_cm-1": 140, "symmetry": "E (⊥ c)", "relative_intensity": 85, "raman_active": true, "kinetic_energy": "Te 52%, Cd 48%", "motion": "stretches Cd–Te"}, {"frequency_cm-1": 142, "symmetry": "E (⊥ c)", "relative_intensity": 85, "raman_active": true, "kinetic_energy": "Te 51%, Cd 49%", "motion": "stretches Cd–Te"}, {"frequency_cm-1": 142, "symmetry": "B2 (∥ c)", "relative_intensity": 74, "raman_active": true, "kinetic_energy": "Te 50%, Cd 50%", "motion": "stretches Cd–Te"}, {"frequency_cm-1": 143, "symmetry": "A1", "relative_intensity": null, "raman_active": true, "kinetic_energy": "Cd 55%, Te 45%", "motion": "stretches Cd–Te"}, {"frequency_cm-1": 145, "symmetry": "E (⊥ c)", "relative_intensity": 2, "raman_active": true, "kinetic_energy": "Te 57%, Cd 43%", "motion": "stretches Cd–Te"}, {"frequency_cm-1": 147, "symmetry": "E (⊥ c)", "relative_intensity": 2, "raman_active": true, "kinetic_energy": "Te 60%, Cd 40%", "motion": "stretches Cd–Te"}, {"frequency_cm-1": 154, "symmetry": "B2 (∥ c)", "relative_intensity": 13, "raman_active": true, "kinetic_energy": "Cd 55%, Te 44%", "motion": "stretches Cd–Te"}, {"frequency_cm-1": 162, "symmetry": "A1", "relative_intensity": null, "raman_active": true, "kinetic_energy": "Cd 53%, Te 47%", "motion": "stretches Cd–Te"}, {"frequency_cm-1": 242, "symmetry": "E (⊥ c)", "relative_intensity": 100, "raman_active": true, "kinetic_energy": "Mg 83%, Te 17%", "motion": "stretches Mg–Te"}, {"frequency_cm-1": 271, "symmetry": "B2 (∥ c)", "relative_intensity": 61, "raman_active": true, "kinetic_energy": "Mg 91%", "motion": "stretches Mg–Te"}]}, "structure": {"cell": {"a": 4.602, "c": 32.477}, "sites": [["Mg", "2a", 0, 0, 0], ["Cd", "4e", 0, 0, 0.1997], ["Cd", "4e", 0, 0, 0.4009], ["Te", "2c", 0, 0.5, 0.25], ["Te", "4f", 0, 0.5, 0.0484], ["Te", "4f", 0, 0.5, 0.6494]], "relaxed_in": "r²SCAN+rVV10", "starting_structure": "a calculated one, made by putting other elements into a structure from the Materials Project or the Crystallography Open Database and relaxing it with the learned potential PET-OMat"}, "ground_state": {"method": "r²SCAN+rVV10", "program": "dft", "energy_above_hull_meV_per_atom": 1, "magnetic_order": "none"}, "notes_on_the_results": {"notes": ["The second strongest line, at 142 cm⁻¹, is 85% as strong as the strongest, so a small error could make them change places.", "The Born charges, as means over directions and each element's atoms, are 2.00 for Mg, 2.18 for Cd and −2.14 for Te."]}, "run_times": {"this_property": ["r²SCAN+rVV10 finite-difference Γ-point phonons with their ground state (10 atoms, 81 k-points): 1.8 min on 16 vCPUs (AMD EPYC).", "r²SCAN DFPT permittivity and Born charges with their ground state (10 atoms, 81 k-points, 200-point k-mesh for the density and further k-points of its own for the field's response): 7.5 min on 4 vCPUs (Intel Xeon 6975P-C).", "Together these used 59 vCPU-minutes."]}}